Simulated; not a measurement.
{"formula": "C18H34MnN4O14", "space_group": "P-1", "property": "orbital make-up of the electronic states", "method": {"name": "r²SCAN+rVV10, with Löwdin's projections of the states", "program": "our DFT code", "known_error": "In our tests on 61 crystals, our DFT code and VASP agreed within 0.05 eV on a centre and 1 point on a share nine times in ten, but another choice of orbitals often changes a share by 10 to 60% of itself, and typically moves a centre by 0.1 eV, or by 0.3 for an early metal's d and 0.7 for a metal's p."}, "notes": ["Our DFT code projects the states on free atoms' orbitals, made orthogonal by Löwdin's method, and our own script averages over energy, so counts and shares are approximate.", "A shell's centre is the mean energy of the middle 80% of its filled states, over all its element's atoms, and its marks are the means around their 10% and 90% points. Its count includes its share of the bonds, so a formally empty shell has one too.", "Energies are from the valence-band top, and states are counted down to −12 eV. A shell may have gaps between its marks, so its centre is a mean and needn't be a level. Weight in a distant band can pull a mark far out, and the centre too.", "The shares of the highest filled and the lowest empty state are means over any states that are degenerate with them. Those within 0.3 eV can differ, since a flatter band nearby can outweigh that state.", "The rest of the states lies in shells that aren't named, such as most elements' outer s, or in no orbital, as between the atoms. Most metals' empty p shells aren't projected on, so their neighbours' counts and shares take in part of that weight.", "The remaining notes are on the crystal's structure and ground state.", "Without a U, the gap in r²SCAN+rVV10 of a compound with moments on an open d shell can be several times too narrow.", "r²SCAN+rVV10 can choose the wrong magnetic order, or give one to a crystal that really has none."], "caution": "Some of these results are doubtful; see the notes after them.", "structure": {"cell": {"a": 7.354, "b": 9.079, "c": 10.264, "alpha": 92.57, "beta": 93.94, "gamma": 112.63}, "sites": [["N", "2i", 0.1835, 0.9681, 0.3709], ["N", "2i", 0.2545, 0.1927, 0.5125], ["H", "2i", 0.0755, 0.6629, 0.9356], ["H", "2i", 0.1146, 0.7693, 0.2433], ["H", "2i", 0.1375, 0.5092, 0.1207], ["H", "2i", 0.1444, 0.0286, 0.2981], ["H", "2i", 0.1908, 0.6079, 0.4153], ["H", "2i", 0.1803, 0.5995, 0.6836], ["H", "2i", 0.233, 0.2541, 0.4352], ["H", "2i", 0.3288, 0.9112, 0.0537], ["H", "2i", 0.3203, 0.2548, 0.6004], ["H", "2i", 0.3269, 0.0163, 0.6917], ["H", "2i", 0.3508, 0.7796, 0.7689], ["H", "2i", 0.3665, 0.6593, 0.9922], ["H", "2i", 0.3968, 0.0922, 0.0199], ["H", "2i", 0.3933, 0.4112, 0.7974], ["H", "2i", 0.4295, 0.6733, 0.6517], ["H", "2i", 0.415, 0.5425, 0.2776], ["H", "2i", 0.4664, 0.731, 0.1314], ["Mn", "1a", 0, 0, 0], ["C", "2i", 0.0846, 0.3826, 0.089], ["C", "2i", 0.1208, 0.2905, 0.2013], ["C", "2i", 0.1649, 0.8154, 0.3439], ["C", "2i", 0.1737, 0.3589, 0.9639], ["C", "2i", 0.2053, 0.7296, 0.4392], ["C", "2i", 0.242, 0.0435, 0.4931], ["C", "2i", 0.2659, 0.802, 0.5686], ["C", "2i", 0.2836, 0.9572, 0.5939], ["C", "2i", 0.3089, 0.7097, 0.6746], ["O", "2i", 0.0489, 0.1392, 0.1867], ["O", "2i", 0.1318, 0.2185, 0.9153], ["O", "2i", 0.2183, 0.3699, 0.3042], ["O", "2i", 0.2813, 0.4812, 0.9113], ["O", "2i", 0.2935, 1.0049, 0.0589], ["O", "2i", 0.4177, 0.7612, 0.0487], ["O", "2i", 0.4691, 0.3655, 0.7442]], "relaxed_in": "r²SCAN+rVV10", "starting_structure": "a measured one from the Crystallography Open Database"}, "values": {"filled_shells": {"N 2p": {"electrons_per_atom": 3.4, "centre_eV": -6.87, "lower_mark_eV": -10.6, "upper_mark_eV": -2.2}, "H 1s": {"electrons_per_atom": 0.5, "centre_eV": -7.72, "lower_mark_eV": -10.2, "upper_mark_eV": -5.1}, "Mn 3d": {"electrons_per_atom": 5.2, "centre_eV": -1.73, "lower_mark_eV": -5.0, "upper_mark_eV": -0.1}, "C 2p": {"electrons_per_atom": 2.4, "centre_eV": -6.65, "lower_mark_eV": -9.6, "upper_mark_eV": -3.2}, "O 2p": {"electrons_per_atom": 4.9, "centre_eV": -5.45, "lower_mark_eV": -9.5, "upper_mark_eV": -2.9}}, "shares_within_0.3_eV_of_the_valence_band_top_percent": {"Mn 3d": 67, "O 2p": 27, "C 2p": 1, "the rest": 4}, "shares_within_0.3_eV_of_the_conduction_band_bottom_percent": {"C 2p": 73, "N 2p": 18, "H 1s": 4, "the rest": 5}, "shares_of_the_highest_filled_state_percent": {"Mn 3d": 66, "O 2p": 28, "C 2p": 1, "the rest": 4}, "shares_of_the_lowest_empty_state_percent": {"C 2p": 69, "N 2p": 20, "H 1s": 5, "the rest": 5}, "other_spins_edge_below_the_valence_band_top_eV": 1.63, "other_spins_edge_above_the_conduction_band_bottom_eV": 0.0, "top_and_bottom_have_opposite_spins": false}, "ground_state": {"method": "r²SCAN+rVV10", "program": "our DFT code", "energy_above_hull_meV_per_atom": 94, "magnetic_order": "ferromagnetic", "kind_of_order_is_decided_in_this_method": false}, "notes_on_the_results": {"notes": ["What a shell has below the lowest energy that is counted, as in the 2s bands of N, O and F, is left out, so its count can be short. That limit may run through a band here, so the marks and centres of N 2p and H 1s may depend on it.", "The remaining notes are on the crystal's structure and ground state.", "Its volume ends 6% smaller than in the measured structure from which it began. The calculation leaves out thermal and zero-point expansion.", "The magnetic order is undecided, since the lowest states are too close to rank with confidence. The spins lie 7.4 Å or more apart and hardly couple, so they would be paramagnetic at all but the lowest temperatures."]}, "run_times": {"this_property": ["Our DFT code, r²SCAN+rVV10 single point with density of states (71 atoms, 36 k-points, 336-point k-mesh for the density of states, spin-polarised): 7.9 min on 16 vCPUs (Intel Xeon)."]}}